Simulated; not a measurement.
{"formula": "SrMoO4", "space_group": "I4_1/a", "property": "relaxed structure and ground state", "method": {"name": "vdW-DF2", "program": "VASP 6.6.1", "in_general": "The crystal is relaxed with density functional theory in VASP, a plane-wave PAW code, using vdW-DF2, a nonlocal van der Waals functional, with spin. DFT starts from a learned potential's guess (PET-MAD or PET-OMat) where that lies near the starting structure, and from the starting structure too where the guess goes far. A few collinear magnetic orders are tried wherever a moment survives, and the relaxation keeps the starting symmetry unless such an order lowers it. All this is at 0 K, for perfectly ordered crystals, without zero-point energy, spin–orbit coupling or a Hubbard U. VASP gives the energies, forces and stresses, and our own optimiser moves the atoms and the cell, with the stress corrected for the finite cutoff."}, "structure": {"origin_choice": 2, "cell": {"a": 5.526, "c": 12.306}, "sites": [["Sr", "4a", 0, 0.25, 0.125], ["Mo", "4b", 0, 0.25, 0.625], ["O", "16f", 0.1342, 0.0117, 0.7057]], "relaxed_in": "vdW-DF2", "starting_structure": "a measured one from the Crystallography Open Database", "before_relaxation": {"space_group": "I4_1/a", "origin_choice": 2, "cell": {"a": 5.395, "c": 12.026}, "sites": [["Sr", "4a", 0, 0.25, 0.125], ["Mo", "4b", 0, 0.25, 0.625], ["O", "16f", 0.1354, 0.0127, 0.7067]]}}, "values": {"volume_Å3_per_atom": 15.66, "density_g_per_cm3": 4.38, "formation_energy_eV_per_atom": -2.95, "band_gap_eV": 3.5, "least_direct_gap_eV": 3.5, "magnetic_order": "none"}, "measured": ["Measured at an unlisted temperature: a = 5.395 Å and c = 12.026 Å (Bernuy-Lopez et al., Chemistry of Materials, 2007; COD 4001303). The relaxed volume is 7.4% larger. In the measured cell, the relaxed fractional coordinates put every atom within 0.02 Å of its measured place."], "notes_on_the_results": {"notes": ["Relaxed SrMoO₄: space group I4_1/a, 12 atoms in the primitive cell, 15.66 Å³ per atom, 4.38 g/cm³", "Neighbours: Sr has 8 O (4 at 2.64 and 4 at 2.68 Å) [SrO₈ triangular dodecahedron]. Mo has 4 O at 1.81 Å [MoO₄ tetrahedron]. O has 1 Mo at 1.81 Å and 2 Sr at 2.64 and 2.68 Å. The shortest Sr–Mo distance is 3.91 Å.", "Formation energy: −2.950 eV per atom, from fcc Sr (space group Fm-3m), bcc Mo (space group Im-3m) and O₂ molecules.", "Magnetism: no moments survive from a start with parallel spins.", "Band gap (vdW-DF2): 3.50 eV, direct, at Γ."]}, "run_times": {"this_calculation": ["VASP, vdW-DF2 single point, 2 runs (12 atoms): 57 s (32 k-points, spin-polarised, light settings) and 57 s (128 k-points) on 16 vCPUs (AMD EPYC).", "The learned potential PET-OMat, finite-difference Hessian to precondition DFT's relaxation (12 atoms): 10 s on 4 vCPUs (AMD EPYC).", "VASP, vdW-DF2 relaxation (12 atoms, 32 k-points, 4 steps): 2.4 min on 16 vCPUs (Intel Xeon).", "VASP, vdW-DF2 single point with band energies (12 atoms, 4×4×4 k-mesh, bands at 52 k-points): 2.2 min on 16 vCPUs (Intel Xeon).", "Together these used 1.8 vCPU-hours."]}}